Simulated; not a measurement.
{"formula": "La3RuAu2", "space_group": "Cmmm", "property": "orbital make-up of the electronic states", "method": {"name": "r²SCAN, with Löwdin's projections of the states", "program": "our DFT code", "known_error": "In our tests on 61 crystals, our DFT code and VASP agreed within 0.05 eV on a centre and 1 point on a share nine times in ten, but another choice of orbitals often changes a share by 10 to 60% of itself, and typically moves a centre by 0.1 eV, or by 0.3 for an early metal's d and 0.7 for a metal's p."}, "notes": ["Our DFT code projects the states on free atoms' orbitals, made orthogonal by Löwdin's method, and our own script averages over energy, so counts and shares are approximate.", "A shell's centre is the mean energy of the middle 80% of its filled states, over all its element's atoms, and its marks are the means around their 10% and 90% points. Its count includes its share of the bonds, so a formally empty shell has one too.", "Energies are from the Fermi level, and states are counted down to −12 eV, or −17 for La 5d. A shell may have gaps between its marks, so its centre is a mean and needn't be a level. Weight in a distant band can pull a mark far out, and the centre too.", "Densities of states are of both spins, and are converged to about 5%, except beside narrow peaks and in dips. Those at the Fermi level are averaged over about 0.1 eV, so beside a steep edge they take in its tail.", "The rest of the states lies in shells that aren't named, such as most elements' outer s, or in no orbital, as between the atoms. Most metals' empty p shells aren't projected on, so their neighbours' counts and shares take in part of that weight.", "The d shell of La is wide enough to take in part of the neighbours' states, so its weight in the filled states and at the Fermi level can be too high.", "The f shell of La is empty in the free atom, so its count is mixed in from other states, and its weight in the filled states and at the Fermi level depends much on the projection.", "These states are calculated without spin–orbit coupling, which would split Au 5d."], "structure": {"cell": {"a": 5.276, "b": 15.472, "c": 7.461}, "sites": [["La", "4k", 0, 0, 0.2354], ["La", "8n", 0, 0.3263, 0.2349], ["Ru", "4i", 0, 0.1814, 0], ["Au", "2b", 0.5, 0, 0], ["Au", "2c", 0.5, 0, 0.5], ["Au", "4j", 0, 0.1594, 0.5]], "relaxed_in": "r²SCAN", "starting_structure": "a calculated one from the Alexandria database"}, "values": {"filled_shells": {"La 5d": {"electrons_per_atom": 2.2, "centre_eV": -2.38, "lower_mark_eV": -5.2, "upper_mark_eV": -0.3}, "La 4f": {"electrons_per_atom": 0.2, "centre_eV": -1.9, "lower_mark_eV": -4.9, "upper_mark_eV": -0.3}, "Ru 4d": {"electrons_per_atom": 7.4, "centre_eV": -1.74, "lower_mark_eV": -2.6, "upper_mark_eV": -0.9}, "Au 5d": {"electrons_per_atom": 9.6, "centre_eV": -4.97, "lower_mark_eV": -5.4, "upper_mark_eV": -4.3}}, "states_at_the_fermi_level_per_eV_per_atom": 0.66, "mean_states_per_eV_per_atom_in_ranges_from_the_fermi_level": {"−1.5 to 0 eV": 0.7, "−0.3 to 0 eV": 0.59, "0 to 0.3 eV": 0.78, "0 to 1.5 eV": 1.05}, "shares_at_the_fermi_level_percent": {"La 5d": 53, "Ru 4d": 12, "La 4f": 7, "Au 5d": 4, "the rest": 24}, "states_at_the_fermi_level_per_eV_per_atom_of_its_element": {"La 5d": 0.7, "La 4f": 0.094, "Ru 4d": 0.48, "Au 5d": 0.077}}, "ground_state": {"method": "r²SCAN", "program": "our DFT code", "energy_above_hull_meV_per_atom": 73, "magnetic_order": "none"}, "notes_on_the_results": {"notes": ["Within 1.5 eV of the Fermi level the density of states, per eV and atom and averaged over about 0.1 eV, is highest (1.56) at the lower end of that range. Within 1.5 eV of the Fermi level it is lowest (0.33) at −0.95 eV."]}, "run_times": {"this_property": ["Our DFT code, r²SCAN single point with density of states (12 atoms, 245 k-points, 1,521-point k-mesh for the density of states): 83 s on 16 vCPUs (AMD EPYC)."]}}